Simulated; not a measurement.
{"formula": "LaSbO4", "space_group": "P2_1/c", "property": "Seebeck coefficient against doping and temperature", "of": {"carriers": "holes"}, "method": {"name": "Boltzmann equation at a constant relaxation time, on r²SCAN's bands with spin–orbit coupling", "program": "Our DFT code and BoltzTraP2 26.3.1", "known_error": "In our only tests with gaps over 1 eV in r²SCAN, on three oxides and TiCoSb, whose gaps reach 2.2 eV, it fell short of all 14 measured coefficients, typically by a third. Our checks add no k-points between the lines that a note describes, so a value can occasionally be off by several times what they show, above all where many bands cross near an edge, as in a supercell."}, "notes": ["Each mass is that of one parabolic band with as many holes and the same conductivity or Seebeck coefficient.", "The values without an axis are for grains of all orientations side by side. In so low a symmetry the axes are the conductivity's principal ones, which are found anew at each doping and temperature.", "While one sign of carrier conducts, the coefficient depends on how the relaxation time changes with energy, and not on its length. The second set of values has scattering in proportion to the density of states, which in doped crystals missed measurements by more, nearly always falling short, and sometimes had the wrong sign.", "Doping only moves the Fermi level in the static crystal's bands, which is crude at 10²¹ per cm³. Phonon drag and polarons are left out, and whether the crystal can be so doped or so heated isn't calculated.", "The remaining notes are on the crystal's structure and ground state.", "The gap in r²SCAN is typically 20 to 30% too narrow, by our tests."], "caution": "Some of these results are doubtful; see the notes after them.", "values": {"net_doping_per_cm3": [1e+18, 1e+19, 1e+20, 1e+21], "seebeck_coefficient_microvolt_per_K": {"300 K": [619, 422, 243, 126], "600 K": [764, 566, 371, 192], "900 K": [818, 620, 422, 229]}, "seebeck_coefficient_with_scattering_by_density_of_states_microvolt_per_K": {"300 K": [513, 316, 133, 23], "600 K": [646, 448, 254, 89], "900 K": [723, 525, 328, 144]}, "seebeck_coefficient_by_axis_microvolt_per_K": {"best conducting": {"300 K": [602, 405, 228, 138], "600 K": [781, 583, 387, 205], "900 K": [828, 630, 432, 237]}, "second": {"300 K": [637, 441, 262, 138], "600 K": [770, 572, 378, 200], "900 K": [823, 625, 427, 233]}, "third": {"300 K": [621, 424, 236, 64], "600 K": [709, 511, 314, 130], "900 K": [770, 572, 374, 185]}}, "conductivity_over_relaxation_time_1e18_per_ohm_m_s": {"300 K": [0.012, 0.11, 1.1, 7.9], "600 K": [0.0073, 0.073, 0.71, 6.2], "900 K": [0.0052, 0.052, 0.51, 4.7]}, "conductivity_over_relaxation_time_by_axis_1e18_per_ohm_m_s": {"best conducting": {"300 K": [0.014, 0.14, 1.3, 10], "600 K": [0.0093, 0.092, 0.91, 8.4], "900 K": [0.007, 0.07, 0.7, 6.5]}, "second": {"300 K": [0.012, 0.12, 1.2, 9.5], "600 K": [0.0088, 0.088, 0.86, 7.8], "900 K": [0.0064, 0.064, 0.64, 5.9]}, "third": {"300 K": [0.0077, 0.076, 0.72, 4.1], "600 K": [0.0039, 0.038, 0.37, 2.6], "900 K": [0.0021, 0.021, 0.21, 1.7]}}, "fermi_level_below_the_valence_band_top_eV": {"300 K": [-0.11, -0.05, 0.01, 0.1], "600 K": [-0.32, -0.2, -0.08, 0.06], "900 K": [-0.55, -0.37, -0.19, -0.01]}, "conductivity_mass_in_electron_masses": {"300 K": [2.4, 2.5, 2.7, 3.5], "600 K": [3.9, 3.9, 3.9, 4.5], "900 K": [5.4, 5.4, 5.5, 6.0]}, "seebeck_mass_in_electron_masses": {"300 K": [2.6, 2.7, 3.0, 4.8], "600 K": [4.1, 4.1, 4.1, 4.5], "900 K": [4.1, 4.1, 4.1, 4.1]}, "highest_power_factor_over_relaxation_time_1e10_W_per_m_K2_s": {"300 K": 12, "600 K": 23, "900 K": 25}, "doping_at_that_power_factor_per_cm3": {"300 K": 1e+21, "600 K": 1e+21, "900 K": 1e+21}, "seebeck_coefficient_at_that_power_factor_microvolt_per_K": {"300 K": 126, "600 K": 192, "900 K": 229}, "gap_of_these_bands_eV": 3.88}, "structure": {"cell": {"a": 5.421, "b": 5.095, "c": 13.672, "beta": 109.52}, "sites": [["La", "4e", 0.1553, 0.1994, 0.1638], ["Sb", "4e", 0.4189, 0.2485, 0.4306], ["O", "4e", 0.0877, 0.1244, 0.333], ["O", "4e", 0.2563, 0.5638, 0.4722], ["O", "4e", 0.3632, 0.0714, 0.5552], ["O", "4e", 0.4948, 0.1045, 0.8136]], "relaxed_in": "r²SCAN", "starting_structure": "a calculated one from the Materials Project"}, "ground_state": {"method": "r²SCAN", "program": "our DFT code", "energy_above_hull_meV_per_atom": 0, "magnetic_order": "none"}, "notes_on_the_results": {"notes": ["The bands have a gap of 3.88 eV, against a gap of 3.89 eV without spin–orbit coupling. r²SCAN puts empty f bands too low and filled ones too high, so these results would be unreliable if the narrow f bands of La lay near a band edge, which this calculation doesn't tell.", "The sums count the calculated bands' states within 1.2 eV of the band edges, with BoltzTraP2's limit on the Fermi function's argument (fd._FD_XMAX) set to 60. For the second set, our script finds the mean squared velocity at each energy in bins of 0.005 meV, on up to eight randomly shifted k-meshes.", "BoltzTraP2 interpolated the bands from 785 k-points that symmetry leaves distinct, and misses further points near the edges by about 1 meV. The crystal's lattice planes lie up to 12.9 Å apart, so each k-point near a band edge was put on a line of 16 across the zone, at right angles to those planes. As a check, the sums were repeated with lines of half as many, and with a Fourier series that is smoother from one line to the next, each time with other random shifts. That changes the given tables of Seebeck coefficients and conductivities by 3% or less, with a coefficient's size taken as at least 86 μV/K and at most 500.", "The highest power factor is sought among the dopings of 10¹⁷ to 10²¹ per cm³ that give the coefficient the carriers' own sign, and leave the Fermi level within 0.5 eV of the gap. At 300, 600 and 900 K it is still rising at one of those limits.", "The remaining notes are on the crystal's structure and ground state.", "Only estimates put some other structures of this formula higher, so one may still be lower. They rest partly on a stored DFT result in ABINIT's r²SCAN, shifted by a fit to the scale of our DFT code's r²SCAN, and partly on a structure that a learned potential relaxed, and DFT didn't."]}, "run_times": {"this_property": ["Our DFT code, r²SCAN+SOC single point with band energies, 3 runs (24 atoms, 32 k-points): from 32 s (bands at 33 k-points) to 79 s (bands at 106 k-points) on 16 vCPUs (AMD EPYC), summing to 2.7 min.", "Our DFT code, r²SCAN+SOC single point with band energies, 4 runs (24 atoms, 32 k-points, bands at 159 k-points): 1.8 to 12 min each on 16 vCPUs (Intel Xeon), summing to 23 min.", "BoltzTraP2, band interpolation and Boltzmann transport, 3 runs (24 atoms, 22 bands): from 33 s (397 irreducible k-points) to 49 s (785 irreducible k-points) on 4 vCPUs (Intel Xeon), summing to 2.2 min.", "Together these used 7.0 vCPU-hours."]}}